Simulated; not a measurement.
{"formula": "AuIn2", "space_group": "Fm-3m", "property": "phonon spectrum", "method": {"name": "harmonic phonons by finite displacements in r²SCAN", "program": "The DFT code for the forces and phonopy 4.13 for the interpolation, with our own scripts for the force constants and sums", "known_error": "In our tests on crystals that r²SCAN makes metals without moments, the entropy at 298 K was typically 2% from the measured one and at worst 13% too low (13 crystals), the highest optical frequency at Γ, without any longitudinal shift, typically 4% and at worst 14% (14), and the zone's boundary wasn't tested."}, "notes": ["The force constants are from frozen waves at 8 distinct wavevectors, on a superlattice that is at least 18 Å across.", "The electrons are smeared by 0.15 eV, which weakens any anomaly that comes from the Fermi surface.", "The sums over the modes are given whether or not the crystal survives to each temperature, and leave out anharmonicity, thermal expansion and the electrons' part.", "The k-points can move a metal's low modes far: in our tests a denser mesh raised one by half in one metal, and made a large imaginary one real in another.", "An instability that the Fermi surface causes between the calculated wavevectors could be missed, as could a weak one to a uniform strain.", "The Debye temperature is that of a Debye spectrum with the same mean frequency, and can lie far from the usual one, which rests on the sound waves.", "The dispersion's lines are in the reciprocal axes of the conventional cell, and run from Γ up to the wave that doubles the primitive cell. A point with * is interpolated, which is least sure for the lowest branches, and can make a real mode imaginary.", "The values leave out spin–orbit coupling."], "structure": {"cell": {"a": 6.571}, "sites": [["Au", "4a", 0, 0, 0], ["In", "8c", 0.25, 0.25, 0.25]], "relaxed_in": "r²SCAN", "starting_structure": "a measured one from the Crystallography Open Database"}, "values": {"has_imaginary_modes": false, "highest_frequency_cm-1": 148, "optical_frequencies_at_gamma_cm-1": [115, 115, 115, 119, 119, 119], "frequencies_at_zone_boundary_cm-1": {"L": [30, 30, 79, 102, 102, 120, 124, 132, 132], "X": [53, 53, 76, 76, 76, 90, 140, 147, 147]}, "dispersion_cm-1": {"(ζ, 0, 0)": {"ζ = 0": [0, 0, 0, 115, 115, 115, 119, 119, 119], "ζ = 1/4*": [18, 18, 39, 106, 106, 109, 121, 127, 127], "ζ = 1/2": [34, 34, 70, 94, 94, 97, 128, 137, 137], "ζ = 3/4*": [47, 47, 82, 82, 84, 86, 136, 144, 144], "ζ = 1": [53, 53, 76, 76, 76, 90, 140, 147, 147]}, "(ζ, ζ, 0)": {"ζ = 0": [0, 0, 0, 115, 115, 115, 119, 119, 119], "ζ = 1/4*": [23, 25, 53, 98, 104, 111, 122, 127, 131], "ζ = 1/2": [38, 50, 73, 84, 97, 116, 127, 133, 141], "ζ = 3/4*": [49, 66, 67, 77, 83, 109, 136, 143, 145], "ζ = 1": [53, 53, 76, 76, 76, 90, 140, 147, 147]}, "(ζ, ζ, ζ)": {"ζ = 0": [0, 0, 0, 115, 115, 115, 119, 119, 119], "ζ = 1/8*": [15, 15, 35, 105, 111, 111, 122, 122, 125], "ζ = 1/4": [26, 26, 61, 98, 106, 106, 127, 127, 129], "ζ = 3/8*": [30, 30, 75, 103, 103, 109, 129, 130, 130], "ζ = 1/2": [30, 30, 79, 102, 102, 120, 124, 132, 132]}}, "density_of_states": {"bin_width_cm-1": 10, "percent_of_modes": [0, 1, 2, 6, 7, 6, 3, 12, 8, 9, 7, 5, 10, 17, 8]}, "mean_frequency_cm-1": 95, "mean_frequency_by_element_cm-1": {"Au": 81, "In": 102}, "debye_temperature_of_the_mean_frequency_K": 182, "widest_gap_cm-1": 0, "zero_point_energy_meV_per_atom": 17.6, "vibrational_free_energy_meV_per_atom": {"50 K": 16, "100 K": 8, "200 K": -24, "298 K": -67, "600 K": -244, "1000 K": -540}, "vibrational_entropy_J_per_K_mol_atoms": {"50 K": 9.2, "100 K": 21.7, "200 K": 37.4, "298 K": 47.1, "600 K": 64.4, "1000 K": 77.1}, "isochoric_heat_capacity_J_per_K_mol_atoms": {"50 K": 14.1, "100 K": 21.1, "200 K": 23.9, "298 K": 24.5, "600 K": 24.8, "1000 K": 24.9}, "isochoric_specific_heat_at_298_K_J_per_g_K": 0.172, "mean_on_site_force_constant_N_per_m": {"Au": 93, "In": 77}, "rms_displacement_along_one_axis_at_298_K_Å": {"Au": 0.113, "In": 0.111}, "rms_displacement_along_one_axis_at_0_K_Å": {"Au": 0.037, "In": 0.042}}, "measured": ["Measured: Debye temperature 187 K.", "Measured: Debye temperature 187 K (CaF2 type, calorimetric, extrapolated to 0 K).", "Measured: Debye temperature 187 K (CaF2 type, calorimetric, from 1.4-4.2 K heat capacity, low-temperature calorimetry)."], "ground_state": {"method": "r²SCAN", "program": "dft", "energy_above_hull_meV_per_atom": 0, "magnetic_order": "none"}, "notes_on_the_results": {"notes": ["The zone's boundary is listed only where a wave doubles the cell. The softest mode there has 62% of its kinetic energy on Au and 38% on In, and moves the atoms mostly across the wavevector. Au moves furthest.", "The spectrum has no gap wider than 6 cm⁻¹."]}, "run_times": {"this_property": ["r²SCAN single point (3 atoms, 16×16×16 k-mesh): 11 s on 4 vCPUs (Intel Xeon).", "r²SCAN single point, 14 runs: from 44 s (3 atoms, 16×16×16 k-mesh) to 3.5 min (12 atoms, 1,024 k-points) on 16 vCPUs, summing to 32 min.", "phonopy, phonon spectrum and thermal properties from given force constants (3 atoms): 2 s on 4 vCPUs (Intel Xeon).", "phonopy, phonon density of states from given force constants (3 atoms): 2 s on 4 vCPUs (Intel Xeon).", "phonopy, phonon dispersion from given force constants (3 atoms): 2 s on 4 vCPUs (Intel Xeon).", "Together these used 8.5 vCPU-hours."]}}